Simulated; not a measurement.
{"material": "amorphous C₄₀Si₃₁H₂₉ at 1.736 g/cm³", "family": "covalent amorphous films", "design": {"base": "C", "second": "H", "second_percent": 29, "third": "Si", "third_percent": 31, "fourth": null, "fourth_percent": 0, "packing": 73}, "nominal_atomic_percent": {"C": 40.0, "H": 29.0, "Si": 31.0}, "method": "One cell of this glass, which learned potentials quenched from the melt and DFT then relaxed. One cell's values scatter about the glass's. Springs hindered gas molecules from forming while it was hot, and where there is Si they also hinder any O from bonding to C or H. The density is an input. So fast a quench leaves far more dangling bonds than a real film has, and the composition may really crystallise or unmix. VASP then calculated the cells in r²SCAN+rVV10 at one k-point, without spin. A cell counts as relaxed if no force is over 0.15 eV/Å. A learned potential proposes how the ions follow a strain or a field, and directions in which it slides are pinned. That can leave one cell's modulus a fifth too high. The moduli are Voigt's averages, an upper bound. Neighbours are counted within 0.4 Å of the sum of their covalent radii but not across four-membered rings, and their means are over the atoms other than hydrogen. The mean bond length averages each kind of bond's median, and leaves out bonds to hydrogen. The formation energy is from the elements' crystals and molecules, whose runs had their own cutoff and k-meshes, with no correction. The electrons' responses are plain r²SCAN's. The spectrum is of independent electrons on a finer mesh, with the empty bands raised by HSE06's shift. The index is at 633 nm, from ε∞ in a finite field, with that spectrum's dispersion. A defect's absorption can pull a cell's index below √ε∞.", "check_against_measurements": {"summary": "Against measurements on deposited films, at their measured densities, this method's mean error, and its root-mean-square error in a change, were: Young's modulus 15% high and 31% (9 cases, and 4 with no value); index 31% high and 76% (10 cases, and 7 with no value); dielectric constant κ 4% low and 23% (13 cases, and 1 with no value). Over amorphous materials of all sorts, they were 1% high and 2% for 50 bond lengths, and 1% high and 13% for 53 coordination numbers. The index did no better than predicting no change. No formation energy or thermal conductivity was compared.", "properties": {"Young's modulus": {"bar": "missed, with an error in a change of 31%, against a bar of 22% and 143% for predicting no change", "least_change_taken_as_resolved": "37%"}, "dielectric constant κ": {"bar": "missed, with an error in a change of 23%, against a bar of 15% and 40% for predicting no change", "least_change_taken_as_resolved": "27%"}, "mean bond length": {"bar": "missed, with an error in a change of 2.7% among films, against a bar of 2% and 22% for predicting no change", "least_change_taken_as_resolved": "4%"}, "mean coordination number": {"bar": "missed, with an error in a change of 13% (15% among films), against a bar of 10% and 69% for predicting no change", "least_change_taken_as_resolved": "17%"}}, "failed": {"refractive index": "an error in a change of 76%, against a bar of 3.5% and 18% for predicting no change"}}, "atoms_in_the_cell": {"C": 49, "H": 36, "Si": 38}, "density_g_per_cm3": 1.736, "youngs_modulus_gpa": 80.516, "mean_coordination": 4.0, "mean_bond_length_angstrom": 1.886, "formation_energy_ev_per_atom": 0.069, "pressure_gpa": -1.415, "bulk_modulus_gpa": 44.162, "shear_modulus_gpa": 33.657, "failures": [], "structure_from_the_learned_potential": {"cubic_cell_side_angstrom": 11.741, "positions_angstrom": {"C": [[5.453, 0.969, 10.998], [11.2, 5.918, 1.98], [9.474, 5.795, 11.009], [11.736, 8.16, 3.973], [10.185, 8.807, 6.735], [6.053, 8.011, 3.375], [2.158, 8.75, 6.085], [5.987, 9.163, 10.07], [8.832, 3.341, 6.855], [8.101, 5.685, 2.327], [3.039, 1.567, 5.57], [8.835, 0.173, 7.949], [4.735, 3.879, 3.952], [4.127, 7.186, 8.453], [1.69, 6.066, 4.243], [11.333, 8.926, 2.726], [8.828, 8.085, 4.048], [7.046, 8.107, 7.381], [5.855, 3.776, 1.136], [8.134, 10.857, 11.479], [2.996, 8.031, 2.737], [5.361, 10.084, 1.273], [7.532, 11.14, 8.455], [9.132, 3.581, 0.876], [4.731, 0.378, 9.689], [7.087, 5.648, 5.101], [6.128, 5.0, 7.785], [2.894, 5.147, 1.198], [4.681, 9.962, 7.513], [7.213, 2.43, 8.973], [8.959, 8.434, 9.61], [9.298, 8.263, 0.883], [5.303, 6.96, 0.897], [6.703, 6.54, 10.036], [7.222, 3.45, 10.142], [0.042, 7.921, 11.382], [8.901, 6.171, 7.809], [4.651, 1.094, 2.372], [7.767, 8.222, 0.828], [8.105, 10.346, 2.71], [4.343, 5.338, 3.79], [5.97, 2.608, 6.017], [4.619, 4.347, 10.565], [10.07, 2.74, 9.694], [4.399, 6.956, 5.892], [7.258, 2.822, 3.299], [6.909, 10.448, 5.385], [3.339, 4.411, 6.584], [10.193, 5.895, 5.077]], "H": [[3.58, 1.221, 2.563], [6.081, 11.062, 5.017], [5.013, 0.448, 3.174], [7.88, 1.969, 3.557], [4.24, 10.832, 7.013], [1.319, 8.342, 6.659], [1.975, 9.826, 6.041], [9.744, 2.753, 1.23], [2.566, 4.12, 1.374], [8.924, 2.802, 5.904], [8.248, 11.385, 3.0], [2.296, 8.318, 1.935], [11.106, 8.76, 7.318], [10.014, 9.857, 6.498], [11.244, 4.692, 7.334], [7.926, 0.177, 11.379], [3.651, 4.265, 10.076], [2.84, 1.223, 6.588], [3.444, 0.728, 5.004], [10.454, 1.934, 10.326], [0.268, 5.373, 1.485], [0.431, 8.927, 11.224], [8.915, 0.093, 6.863], [2.434, 4.071, 7.079], [9.741, 11.442, 8.339], [2.088, 1.859, 5.123], [3.572, 7.164, 9.393], [7.755, 11.14, 5.38], [0.229, 9.766, 2.442], [3.271, 9.748, 9.938], [9.185, 10.735, 0.003], [2.26, 5.577, 0.422], [10.928, 3.281, 9.296], [0.715, 7.165, 10.995], [3.283, 11.631, 0.392], [3.869, 0.912, 9.282]], "Si": [[4.725, 0.007, 0.784], [7.226, 6.218, 6.897], [9.975, 7.778, 10.971], [5.439, 2.756, 2.632], [6.535, 9.924, 7.122], [9.557, 5.406, 1.134], [8.99, 3.858, 10.795], [4.479, 5.699, 7.342], [6.359, 7.78, 11.354], [1.826, 7.986, 4.347], [11.13, 7.674, 1.366], [5.919, 7.739, 8.87], [4.256, 3.003, 5.619], [9.475, 9.114, 2.571], [6.112, 4.893, 9.625], [6.459, 0.769, 9.294], [7.742, 9.902, 9.916], [10.294, 7.874, 5.135], [3.801, 8.345, 6.96], [7.182, 10.03, 1.138], [3.154, 5.639, 5.228], [6.511, 3.751, 4.718], [6.882, 3.318, 7.316], [8.459, 6.469, 9.651], [6.889, 7.042, 1.954], [8.951, 2.103, 8.32], [4.742, 8.537, 2.09], [2.972, 6.101, 2.779], [9.885, 4.963, 6.778], [4.681, 5.182, 0.548], [7.597, 3.919, 1.882], [5.721, 2.891, 11.225], [5.537, 6.616, 4.503], [8.554, 6.203, 4.094], [4.58, 10.24, 9.432], [8.893, 8.042, 7.811], [7.329, 9.217, 4.03], [11.631, 6.164, 3.854]]}}, "structure_relaxed_by_dft": {"cubic_cell_side_angstrom": 11.741, "positions_angstrom": {"C": [[5.451, 0.973, 10.995], [11.223, 5.92, 1.98], [9.506, 5.813, 10.995], [11.727, 8.139, 3.966], [10.145, 8.846, 6.713], [6.041, 8.018, 3.381], [2.149, 8.713, 6.082], [5.965, 9.181, 10.071], [8.851, 3.346, 6.877], [8.113, 5.705, 2.321], [3.055, 1.525, 5.616], [8.826, 0.16, 7.935], [4.726, 3.86, 3.983], [4.135, 7.186, 8.443], [1.668, 6.03, 4.251], [11.342, 8.941, 2.718], [8.822, 8.107, 4.027], [7.032, 8.124, 7.377], [5.866, 3.79, 1.154], [8.138, 10.873, 11.451], [2.968, 8.007, 2.736], [5.348, 10.087, 1.261], [7.505, 11.136, 8.433], [9.153, 3.609, 0.868], [4.699, 0.399, 9.671], [7.091, 5.659, 5.1], [6.138, 4.985, 7.779], [2.896, 5.123, 1.211], [4.656, 9.977, 7.499], [7.22, 2.417, 8.991], [8.949, 8.45, 9.609], [9.312, 8.296, 0.849], [5.294, 6.979, 0.899], [6.693, 6.539, 10.025], [7.248, 3.469, 10.158], [0.083, 7.945, 11.356], [8.908, 6.187, 7.82], [4.7, 1.071, 2.397], [7.764, 8.218, 0.802], [8.07, 10.352, 2.694], [4.33, 5.311, 3.813], [5.98, 2.655, 6.027], [4.615, 4.34, 10.57], [10.085, 2.705, 9.706], [4.403, 6.94, 5.892], [7.294, 2.834, 3.308], [6.884, 10.461, 5.374], [3.332, 4.389, 6.603], [10.179, 5.91, 5.085]], "H": [[3.626, 1.183, 2.608], [6.028, 11.035, 4.988], [5.096, 0.443, 3.208], [7.953, 2.006, 3.569], [4.21, 10.847, 6.996], [1.327, 8.24, 6.645], [1.895, 9.783, 6.07], [9.752, 2.763, 1.21], [2.575, 4.086, 1.379], [8.953, 2.809, 5.919], [8.206, 11.405, 2.945], [2.263, 8.283, 1.927], [11.074, 8.841, 7.297], [9.928, 9.887, 6.449], [11.265, 4.709, 7.338], [7.936, 0.2, 11.375], [3.64, 4.287, 10.081], [2.876, 1.205, 6.649], [3.459, 0.674, 5.061], [10.397, 1.89, 10.374], [0.282, 5.34, 1.503], [0.507, 8.944, 11.218], [8.907, 0.076, 6.843], [2.452, 4.028, 7.138], [9.726, 11.408, 8.328], [2.088, 1.798, 5.178], [3.59, 7.153, 9.393], [7.714, 11.181, 5.359], [0.226, 9.809, 2.488], [3.247, 9.741, 9.932], [9.193, 10.734, 11.717], [2.257, 5.556, 0.431], [10.991, 3.187, 9.325], [0.734, 7.176, 10.941], [3.27, 11.677, 0.41], [3.826, 0.943, 9.297]], "Si": [[4.72, 0.03, 0.769], [7.247, 6.226, 6.903], [10.014, 7.827, 10.946], [5.492, 2.748, 2.643], [6.512, 9.949, 7.117], [9.577, 5.435, 1.125], [9.029, 3.885, 10.777], [4.479, 5.682, 7.346], [6.357, 7.772, 11.336], [1.806, 7.969, 4.34], [11.185, 7.675, 1.351], [5.923, 7.749, 8.861], [4.227, 2.986, 5.614], [9.475, 9.117, 2.534], [6.115, 4.887, 9.633], [6.437, 0.771, 9.295], [7.729, 9.913, 9.896], [10.284, 7.896, 5.129], [3.793, 8.344, 6.959], [7.204, 10.026, 1.101], [3.126, 5.623, 5.253], [6.56, 3.787, 4.713], [6.939, 3.326, 7.355], [8.461, 6.502, 9.661], [6.897, 7.064, 1.961], [8.963, 2.078, 8.339], [4.711, 8.474, 2.09], [2.931, 6.072, 2.8], [9.901, 4.98, 6.787], [4.677, 5.178, 0.554], [7.622, 3.946, 1.877], [5.732, 2.897, 11.227], [5.547, 6.617, 4.497], [8.559, 6.222, 4.089], [4.55, 10.254, 9.414], [8.886, 8.066, 7.814], [7.325, 9.231, 4.026], [11.607, 6.166, 3.846]]}}, "run_times": ["melt and quenches on learned NEPs in LAMMPS, and an anneal on PET-MAD-S 1.6, 6 runs (123 to 125 atoms): 6,672 to 6,841 s each on 4 vCPUs (AMD EPYC).", "r²SCAN+rVV10 relaxation in VASP, 6 runs (123 to 125 atoms): 495 to 2,751 s each on 16 vCPUs (AMD EPYC, Intel Xeon).", "r²SCAN response to a field in VASP, 2 runs (123 to 125 atoms): 1,562 to 3,911 s each on 16 vCPUs (AMD EPYC).", "r²SCAN response to a field in VASP (again, by damped steps, as the Born charges had missed their sum rule), with no result: 8,388 s on 16 vCPUs (AMD EPYC).", "r²SCAN+rVV10 elastic constants in VASP, 6 runs (123 to 125 atoms): 1,170 to 3,587 s each on 16 vCPUs (AMD EPYC, Intel Xeon).", "HSE06 levels in VASP, 4 runs (123 to 125 atoms): 92 to 792 s each on 16 vCPUs (AMD EPYC).", "r²SCAN optical spectrum in VASP, 4 runs (123 to 125 atoms): 449 to 605 s each on 16 vCPUs (AMD EPYC, Intel Xeon).", "r²SCAN response to a field in VASP (again, by damped steps, as the Born charges had missed their sum rule) (123 atoms): 4,349 s on 16 vCPUs (AMD EPYC).", "r²SCAN+rVV10 force constants in VASP (123 atoms): 788 s on 16 vCPUs (AMD EPYC).", "r²SCAN response to a field in VASP, with no result, 2 runs: 75 to 135 s each on 16 vCPUs (AMD EPYC, Intel Xeon)."]}